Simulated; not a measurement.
{"formula": "CrWO4", "space_group": "Cmmm", "property": "orbital make-up of the electronic states", "method": {"name": "r²SCAN+U (U = 1 eV on Cr and 3 eV on W), with Löwdin's projections of the states", "program": "our DFT code", "known_error": "In our tests on eleven compounds of Cr to Ni, VASP's U, which acts on other orbitals than our DFT code's, gave the d states 1 to 9 points more of the valence edge, in one made the lowest empty state another band's, and moved the d states' centre up by up to 0.4 eV and the anion's p down by up to 0.6 in the five where those were compared, while another choice of orbitals often changes a share by 10 to 60% of itself."}, "notes": ["Our DFT code projects the states on free atoms' orbitals, made orthogonal by Löwdin's method, and our own script averages over energy, so counts and shares are approximate.", "A shell's centre is the mean energy of the middle 80% of its filled states, over all its element's atoms, and its marks are the means around their 10% and 90% points. Its count includes its share of the bonds, so a formally empty shell has one too.", "What a shell has below the lowest energy that is counted, as in the 2s bands of N, O and F, is left out, so its count can be short.", "Energies are from the valence-band top, and states are counted down to −12 eV. A shell may have gaps between its marks, so its centre is a mean and needn't be a level. Weight in a distant band can pull a mark far out, and the centre too.", "The U lowers the filled states of the shell that it acts on and raises the empty ones, so these figures depend on its size.", "The shares of the highest filled and the lowest empty state are means over any states that are degenerate with them. Those within 0.3 eV can differ, since a flatter band nearby can outweigh that state.", "The rest of the states lies in shells that aren't named, such as most elements' outer s, or in no orbital, as between the atoms. Most metals' empty p shells aren't projected on, so their neighbours' counts and shares take in part of that weight.", "These states are calculated without spin–orbit coupling, which would split W 5d.", "The remaining notes are on the crystal's structure and ground state.", "The gap in r²SCAN+U may be too narrow, but a U on Mo or W can also open a gap in a crystal that is really a metal.", "The magnetic orders were compared without spin–orbit coupling, which is strong on W, and can change which is lowest.", "r²SCAN+U can choose the wrong magnetic order, or give one to a crystal that really has none."], "caution": "The crystal's structure or ground state is in some doubt; see the notes after the results.", "structure": {"cell": {"a": 6.367, "b": 6.479, "c": 3.108}, "sites": [["Cr", "2a", 0, 0, 0], ["W", "2c", 0.5, 0, 0.5], ["O", "4h", 0.1997, 0, 0.5], ["O", "4i", 0, 0.305, 0]], "relaxed_in": "r²SCAN+U (U = 1 eV on Cr and 3 eV on W)", "starting_structure": "a calculated one from the Materials Project"}, "values": {"filled_shells": {"Cr 3d": {"electrons_per_atom": 4.0, "centre_eV": -3.02, "lower_mark_eV": -6.3, "upper_mark_eV": -1.1}, "W 5d": {"electrons_per_atom": 3.2, "centre_eV": -4.89, "lower_mark_eV": -7.4, "upper_mark_eV": -0.7}, "O 2p": {"electrons_per_atom": 4.9, "centre_eV": -4.44, "lower_mark_eV": -6.9, "upper_mark_eV": -2.2}}, "shares_within_0.3_eV_of_the_valence_band_top_percent": {"W 5d": 54, "O 2p": 39, "Cr 3d": 4, "the rest": 3}, "shares_within_0.3_eV_of_the_conduction_band_bottom_percent": {"W 5d": 63, "Cr 3d": 30, "O 2p": 5, "the rest": 1}, "shares_of_the_highest_filled_state_percent": {"W 5d": 52, "O 2p": 43, "Cr 3d": 2, "the rest": 3}, "shares_of_the_lowest_empty_state_percent": {"W 5d": 68, "Cr 3d": 32}, "other_spins_edge_below_the_valence_band_top_eV": 1.53, "other_spins_edge_above_the_conduction_band_bottom_eV": 1.07, "top_and_bottom_have_opposite_spins": false}, "ground_state": {"method": "r²SCAN+U", "program": "our DFT code", "energy_above_hull_meV_per_atom": 0, "magnetic_order": "ferromagnetic"}, "notes_on_the_results": {"notes": ["The remaining notes are on the crystal's structure and ground state.", "Two compounds that might be among its lowest competing phases, W₈O₂₁ (from the Materials Project, space group Pbam, with 116 atoms in its primitive cell) and W₂₅O₇₃ (from the Materials Project, space group P2/c, with 196 atoms in its primitive cell), went uncalculated, so the energy above the hull may be too low.", "An estimate puts this formula's other structure higher. It rests on a stored DFT result in our DFT code's r²SCAN+U.", "The electrons with a U may settle in several states, and this is the lowest that a search found in this cell.", "A U works against bonds between atoms of Mo or W, and favours moments in their place: in our tests with r²SCAN, it removed the pairs of MoO₂'s measured structure, and took the real La₂Mo₂O₇ from 9 to 67 meV per atom above the hull. Here such atoms have moments and lie near enough to bond, so those moments, the structure and any gap may be false, and the crystal may seem more stable than it is."]}, "run_times": {"this_property": ["Our DFT code, r²SCAN+U single point with density of states (6 atoms, 490 k-points, 2,592-point k-mesh for the density of states, spin-polarised): 25 s on 16 vCPUs (AMD EPYC)."]}}